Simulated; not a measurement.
{"subject": "Segregation of N as an interstitial to the coincidence interface of RuAl(110) with Si-terminated 3C-SiC(111)", "series": ["Guests as interstitials at the coincidence interface of RuAl(110) with Si-terminated 3C-SiC(111), in which the guest changes", "N as an interstitial at the interfaces of RuAl (CsCl type), in which the other material or the faces that meet changes"], "method": "Plane-wave PAW r²SCAN, at a cutoff of 510 eV, with no spin–orbit coupling, zero-point energy or entropy. The periodic cell has 316 sites and one guest for every 1.64 nm² of the interface, 12.3 Å from its images. Its size is fixed, and its second interface, whose atoms are held, is 12.6 Å away across the RuAl. The learned potential PET-MAD proposed forms at the interface from 66 starts. r²SCAN relaxed 6 of those forms, mostly the likeliest to be lowest. The perfect crystal, in a cell of 128 sites, was searched likewise. Throughout, the perfect crystal included, the guest is an added atom. It may prefer another sort of site, which isn't compared here. A guest beside a vacancy wasn't tried, and a large one may lie lower there. Nor was it tried on the sites of the SiC or inside that, where it may lie lower. Relaxations ran to 0.015 eV/Å, looser than the program's default, on 3 k-points with a Gaussian smearing of 0.25 eV. Each energy is a single point on 15 k-points, at a smearing of 0.15 eV, with a search for lower electronic states, extrapolated to no smearing. In those the program solves a few k-points and interpolates to the rest, which isn't its default, and the search's trials take a coarser mesh. The other cells' meshes are about as dense. The other methods are such single points on r²SCAN's lowest structures, scaled to their own volume of RuAl: PBEsol (480 eV, lengths × 0.9975) and RPBE (480 eV, lengths × 1.0131). Neighbours are an element's atoms up to 1.25 times as far as its nearest. A segregation energy is a form's energy less that of the guest's lowest form in the perfect crystal, so a negative one means that the interface binds it. Whether the guest would dissolve or precipitate isn't tested.", "known_errors": "In our tests on 6 cases at interfaces, twice the area moved the lowest segregation energy by 0.04 eV on average (8% of the mean size, and at most 0.11 eV), and the change in the work of separation by 0.07 eV on average (8% of the mean size, and at most 0.18 eV). Harder searches on other potentials found a form over 0.05 eV lower, in the bulk or at the interface, in none of 20 random cases, and on the faces in 4 of 20. None of those tests had a compound wire or SiO2. An added guest in a conducting compound has many forms. ", "lab_check": "Too few measurements could be compared to pass or fail our segregation energies at interfaces. Against the only one, a loosely measured enthalpy at Al's interface with Al₂O₃, r²SCAN bound the guest too weakly, by 57% of the measured size.", "clean_interface": {"method": "r²SCAN", "surface_cells_of_wire_and_partner": [13, 20], "angle_between_their_shortest_lattice_vectors_deg": 16.1, "wire_strain_percent": 0, "partner_principal_strains_percent": [0.8, -1.3], "wire_thickness_A": 12.6, "partner_thickness_A": 10.4, "wire_atoms_in_a_full_layer": 26, "wire_atoms_added_at_the_interface": 0, "wires_outer_layers": [{"atoms": 26, "spacing_from_the_partners_first_layer_A": 2.27}], "pairs_across_the_interface": {"Al-C": {"shortest_A": 3.01}, "Al-Si": {"shortest_A": 2.57, "within_2.78_A": {"pairs_per_nm2": 5.5, "mean_A": 2.66}}, "Ru-C": {"shortest_A": 2.39, "within_2.66_A": {"pairs_per_nm2": 2.4, "mean_A": 2.45}}, "Ru-Si": {"shortest_A": 2.36, "within_3.08_A": {"pairs_per_nm2": 14.7, "mean_A": 2.55}}}, "work_of_separation_J_m2": 3.78, "work_of_parting_one_layer_within_the_wire_J_m2": 4.19, "found_by": "learned potentials' searches over translations and the number of the wire's formula units, with the lowest forms relaxed in r²SCAN. The orientation and termination were chosen, and the interface was kept sharp."}, "in_the_perfect_crystal": [{"form": "interstitial", "r²SCAN": {"nearest_site_of_the_clean_cell_A": 1.49, "guest_to_neighbours_A": {"Al": [1.83, 1.83], "Ru": [2.1, 2.1, 2.1, 2.1]}, "guest_Voronoi_volume_A3": 8.0, "largest_move_of_the_host_A": 0.33, "guest_Bader_charge_e": -1.75}}], "at_the_interface": [{"form": "interstitial, 0.3 Å from the plane", "such_places_per_nm2": 0.61, "r²SCAN": {"nearest_site_of_the_clean_cell_A": 1.45, "guest_to_neighbours_A": {"Si": [1.69], "Al": [1.79], "Ru": [2.03, 2.06]}, "guest_Voronoi_volume_A3": 10.2, "largest_move_of_the_host_A": 0.28, "guest_Bader_charge_e": -1.88, "segregation_energy_eV": -1.43}}, {"form": "interstitial, 0.3 Å from the plane", "such_places_per_nm2": 0.61, "r²SCAN": {"nearest_site_of_the_clean_cell_A": 1.57, "guest_to_neighbours_A": {"Si": [1.72], "Al": [1.83, 1.95], "Ru": [2.2, 2.31]}, "guest_Voronoi_volume_A3": 9.5, "largest_move_of_the_host_A": 0.25, "guest_Bader_charge_e": -2.14, "segregation_energy_eV": -1.39}}, {"form": "interstitial, 0.3 Å from the plane", "such_places_per_nm2": 0.61, "r²SCAN": {"nearest_site_of_the_clean_cell_A": 1.48, "guest_to_neighbours_A": {"Si": [1.71], "Al": [1.8], "Ru": [2.03, 2.08]}, "guest_Voronoi_volume_A3": 10.3, "largest_move_of_the_host_A": 0.42, "guest_Bader_charge_e": -1.88, "segregation_energy_eV": -1.21}}, {"form": "interstitial, 0.2 Å from the plane", "such_places_per_nm2": 0.61, "r²SCAN": {"nearest_site_of_the_clean_cell_A": 1.46, "guest_to_neighbours_A": {"Si": [1.73], "Al": [1.79], "Ru": [2.02, 2.09]}, "guest_Voronoi_volume_A3": 9.8, "largest_move_of_the_host_A": 0.39, "guest_Bader_charge_e": -1.86, "segregation_energy_eV": -1.01}}, {"form": "interstitial, 0.3 Å from the plane", "such_places_per_nm2": 0.61, "r²SCAN": {"nearest_site_of_the_clean_cell_A": 1.57, "guest_to_neighbours_A": {"Si": [1.73], "Al": [1.83], "Ru": [1.96, 2.09]}, "guest_Voronoi_volume_A3": 10.1, "largest_move_of_the_host_A": 0.39, "guest_Bader_charge_e": -1.83, "segregation_energy_eV": -0.89}}, {"form": "interstitial, 0.3 Å from the plane", "such_places_per_nm2": 0.61, "r²SCAN": {"nearest_site_of_the_clean_cell_A": 1.55, "guest_to_neighbours_A": {"Si": [1.71], "Al": [1.86, 1.87], "Ru": [2.16, 2.46]}, "guest_Voronoi_volume_A3": 9.6, "largest_move_of_the_host_A": 0.31, "guest_Bader_charge_e": -2.17, "segregation_energy_eV": -0.82}}], "lowest_form": {"segregation_energy_eV": {"r²SCAN": -1.43, "PBEsol": -1.25, "RPBE": -1.39}, "agreement": "The methods agree on the sign. In r²SCAN, PBEsol and RPBE the interface binds the guest. They span 0.18 eV, or 13% of the largest."}, "cohesion": {"method": "The cell is parted between its two materials by 13 Å of vacuum, with a dipole correction, and relaxed. The change in the work of separation is the guest's energy on the faces less that in its lowest form at the interface (Rice and Wang's measure), so a positive one strengthens it and a negative one embrittles it. This is ideal brittle parting, with no plasticity, and it matters only as far as the guest gathers there. r²SCAN relaxed 3 of the potential's forms on the faces. The two materials stay joined at the cell's second interface.", "lab_check": "This sort missed its lab check, of the sign of a guest's effect on adhesion. With the guest in the lowest form that counted on either face, r²SCAN (in some cases r²SCAN+rVV10) had the right sign in 12 of 13 cases where it lowers a measured adhesion, and in 6 of 11 where it raises one (3 of 11 before we found values on oxides' faces unsound, and stopped counting them). With the guest kept on the wire's face those were 9 of 13 and 9 of 11. Most of the measurements are loose, and a bare face can be far more reactive than a real one.", "doubts": ["Some of these results are doubtful; see the notes after them."], "with_the_guest_on_the_face_of_the_wire": {"form": "added, 1.1 Å beyond the outermost plane of the face of RuAl", "r²SCAN": {"guest_to_neighbours_A": {"Ru": [1.85, 1.85], "Al": [2.01]}, "largest_move_of_the_host_A": 0.19, "guest_Bader_charge_e": -1.17, "change_in_work_function_eV": 0.07, "segregation_energy_eV": -1.35}, "change_in_work_of_separation_eV_per_guest": {"r²SCAN": 0.08, "PBEsol": -0.21, "RPBE": -0.17}, "at_this_coverage": {"r²SCAN": {"J_m2": 0.01, "percent_of_the_clean_work": 0.2}}, "agreement": "The methods disagree on the sign. In PBEsol and RPBE it lowers the work of this parting, which isn't the easiest. In r²SCAN it raises the work of this parting, which isn't the easiest. They span 0.29 eV, or 138% of the largest."}, "with_the_guest_on_the_face_of_the_other_material": {"form": "added, 1.0 Å beyond the outermost plane of the face of SiC", "r²SCAN": {"guest_to_neighbours_A": {"Si": [1.85, 1.85, 1.89], "C": [2.54, 2.56, 2.57]}, "largest_move_of_the_host_A": 0.26, "guest_Bader_charge_e": -2.13, "change_in_work_function_eV": 0.0, "segregation_energy_eV": -1.73}, "change_in_work_of_separation_eV_per_guest": {"r²SCAN": -0.31, "PBEsol": -0.84, "RPBE": -0.66}, "at_this_coverage": {"r²SCAN": {"J_m2": -0.03, "percent_of_the_clean_work": -0.8}}, "agreement": "The methods agree on the sign. In r²SCAN, PBEsol and RPBE it lowers the work of separation of the interface. They span 0.53 eV, or 63% of the largest."}, "notes_on_the_results": {"doubts": ["In r²SCAN, PBEsol and RPBE, on the faces, the cell without the guest is magnetic, and the guest can change its moments."]}}, "structure": {"about": "The lowest form at the interface, relaxed in r²SCAN, in Å, from the guest outwards. The interface is normal to z.", "cell": [[-8.948, 8.436, 0.0], [-5.965, -12.655, 0.0], [-0.541, -0.177, 22.971]], "atoms": "N 0.00 0.00 0.00; Si -0.14 0.21 1.67; Al -0.04 1.43 -1.08; Ru -1.48 -1.15 -0.80; Ru 1.52 -1.07 -0.89; C 0.32 -1.46 2.24; C 1.09 1.52 2.15; C -1.91 0.66 2.10; Si 2.02 -1.77 1.44; Si -0.95 -2.62 1.48; Al -0.03 -0.97 -3.03; Al 2.87 1.12 -1.09; Al -2.92 1.07 -1.00; Al 0.05 -3.17 -1.01; Si -3.02 -0.70 1.32; Si 2.81 1.10 1.52; Si 0.63 3.19 1.38; Ru -1.53 1.16 -3.00; Ru 1.42 1.16 -3.06; Si -2.41 2.33 1.46; Ru 1.54 3.30 -0.84; Ru -1.48 3.48 -0.42; C 3.32 -0.58 2.14; C -2.69 -2.35 2.11; C -1.13 3.62 1.98; Al -3.02 -0.98 -2.93; Si 0.34 -1.46 4.06; Al 2.91 -0.97 -3.09; Si 1.10 1.52 4.02; Al -0.04 3.31 -2.97; Al 2.90 -3.27 -0.91; Si -1.92 0.65 3.98; Al -3.08 -3.10 -0.98; Ru 4.29 -1.02 -0.83; Ru -1.53 -3.08 -3.02; Ru 1.48 -3.10 -3.03; Ru -4.59 -0.95 -0.61; C 2.55 -3.48 2.10; C -0.40 -4.34 2.09; C 1.59 -0.18 4.65; C -1.42 -1.04 4.62; C -0.66 1.92 4.59; Si 1.32 -4.75 1.39; C 4.06 2.37 2.12; C -4.83 -0.16 1.95; Si 3.33 -0.59 4.02; C 1.85 4.50 2.02; Al -0.04 1.14 -5.15; Al -3.02 3.25 -2.86; Si -2.66 -2.32 3.98; Si 5.06 -0.98 1.40; Al 2.96 3.24 -3.06; C -4.14 2.82 2.02; Ru -1.54 -0.96 -5.09; Ru -4.47 3.02 -0.34; Ru 1.44 -0.98 -5.13; Ru 4.26 3.24 -0.82; Si -1.15 3.61 3.94; Ru -1.50 -5.18 -0.92; Ru 4.42 1.12 -3.02; Ru -4.50 1.14 -2.94; Ru 1.40 -5.27 -0.92; Al 0.07 5.43 -1.02; Si -3.94 -3.68 1.44; Si 3.61 4.06 1.39; C 0.85 -3.14 4.66; Si -1.66 5.37 1.43; Si -5.41 1.56 1.46; C 2.33 2.79 4.61; Si 2.56 -3.52 3.99; Si -0.41 -4.37 3.98; C -3.65 1.09 4.56; Si 4.27 -3.87 1.51; Al -0.03 -3.09 -5.13; Al 2.96 1.13 -5.13; Si -1.65 -5.63 1.42; Al 5.86 1.04 -0.99; Al -0.04 -5.21 -3.06; Al -3.04 1.13 -5.10; Ru 4.41 -3.14 -2.96; Si 4.07 2.36 4.01; Ru -1.54 3.24 -5.07; Ru -4.54 -3.04 -2.97; Ru 1.44 3.26 -5.11; Si 1.84 4.47 3.94; Si -4.86 -0.20 3.91; Si 5.77 1.99 1.47; Ru -1.55 5.33 -2.95; Al -3.11 5.39 -0.94; Al 3.01 5.47 -1.01; Ru 1.47 5.37 -3.04; Si -4.16 2.79 3.97; Si -6.05 -1.48 1.40; C 3.83 -2.29 4.63; C -2.13 -3.98 4.64; C 4.57 0.67 4.64; Si 1.35 6.26 1.43; C -4.40 -1.88 4.58; C -3.34 -5.27 2.21; C 6.28 0.28 2.09; Al 5.90 -1.00 -2.94; Al 2.95 -3.10 -5.12; Al -3.02 -3.08 -5.10; C 0.09 4.86 4.57; Al -3.04 -5.16 -2.98; Al 2.95 -5.24 -2.96; Si 1.59 -0.17 6.51; Si -1.40 -1.04 6.50; C -2.89 4.03 4.57; Al -6.02 -0.98 -2.91; Si -0.66 1.91 6.49; C -5.66 -3.17 2.08; Ru 4.45 -1.00 -5.09; Ru -4.51 -0.96 -5.06; Al -6.04 -3.12 -0.92; C -0.40 6.57 2.12; C -3.38 5.76 2.10; C 1.84 -6.47 2.10; C -0.15 0.21 7.12; Si 0.84 -3.13 6.53; Al -0.04 -0.97 -7.23; Al 5.90 3.22 -2.91; Al -0.06 5.36 -5.10; Al -0.17 -7.32 -1.01; Si -3.37 -5.25 4.03; Ru 1.47 -5.20 -5.10; Si 2.32 2.77 6.50; Ru 1.48 1.14 -7.20; Ru -1.54 -5.19 -5.11; Si 6.29 0.26 3.98; Ru -1.54 1.14 -7.21; Ru -4.49 3.24 -5.05; Si -3.65 1.07 6.47; Ru 4.46 3.24 -5.10; Si -5.64 -3.15 3.96; C 3.08 -5.22 4.59; C 0.10 -6.08 4.61; Ru -1.54 7.43 -0.82; Ru 1.49 7.47 -0.75; C 2.10 -1.87 7.14; C -0.89 -2.73 7.13; Si -0.41 6.57 3.99; C -1.13 -7.33 2.09; C 2.83 1.09 7.12; Si -3.39 5.75 3.98; C -3.14 -0.62 7.08; C 0.57 3.18 7.10; Si 1.83 -6.49 3.98; Al 2.96 -0.98 -7.20; C -2.40 2.33 7.10; Al -3.01 -0.97 -7.20; Si 0.61 -7.72 1.48; Al 5.93 1.12 -5.08; Si 3.82 -2.29 6.52; Al -0.05 3.24 -7.21; C 5.34 3.62 4.59; Si -2.14 -3.98 6.50; Al 2.87 -7.35 -1.04; Al -3.02 5.34 -5.08; C 3.09 5.70 4.63; Ru -1.51 -3.07 -7.22; Si 4.57 0.67 6.52; Al 2.95 5.36 -5.15; Ru 1.47 -3.08 -7.24; Al -0.02 7.48 -2.92; Si -4.39 -1.89 6.47; Ru 1.42 -7.36 -3.00; Ru -1.54 -7.31 -3.07; Si 0.09 4.87 6.48; Si -2.90 4.02 6.49; Si -0.96 8.22 1.39; Si -1.14 -7.34 3.98; Al 2.96 3.25 -7.19; Al -3.02 3.24 -7.20; Al -6.01 -3.08 -5.08; Ru 4.47 1.13 -7.21; Ru -4.54 1.14 -7.20; C -2.15 7.00 4.61; C 1.35 -4.83 7.13; C 5.07 -1.03 7.13; C -3.87 -3.57 7.10; Al -0.02 -5.18 -7.22; Si 3.07 -5.25 6.49; Si 0.10 -6.09 6.49; Al -0.03 -7.30 -5.14; C 3.59 4.01 7.14; C -1.66 5.29 7.10; Ru 4.45 -3.09 -7.21; Ru -4.50 -3.07 -7.18; C -5.38 1.49 7.08; Si -0.16 0.23 9.04; Ru 1.45 5.35 -7.20; Ru -1.52 5.34 -7.20; C 0.84 7.82 4.62; Ru -1.53 7.46 -5.03; Ru 1.45 7.47 -5.06; Si 5.33 3.60 6.50; Si 3.08 5.71 6.52; C -1.62 -5.68 7.12; C 4.32 -3.99 7.14; Al 0.02 1.15 -9.21; Al 2.97 -5.18 -7.19; Al 5.95 -0.99 -7.16; Al -3.02 -5.18 -7.20; Al 2.94 -7.31 -5.09; Al -6.00 -0.98 -7.16; C 5.84 1.93 7.15; Si 2.10 -1.84 9.02; Si -0.92 -2.72 9.02; C 1.33 6.12 7.12; C -6.12 -1.46 7.11; Ru 1.29 -9.40 -0.37; Si 2.81 1.10 9.01; Ru 1.49 -0.97 -9.34; Si -3.13 -0.60 8.96; Ru -1.53 -0.92 -9.38; Si 0.56 3.18 8.99; Si -2.40 2.29 9.01; C 2.35 -8.20 4.55; C 1.12 -9.44 2.01; C 1.08 1.50 9.58; C 0.36 -1.51 9.65; Si -2.15 7.00 6.49; C -1.88 0.62 9.60; Al -3.09 1.15 -9.24; Al 0.00 -3.07 -9.34; Al 3.02 1.14 -9.29; Al 5.93 3.25 -7.18; Ru 1.48 3.25 -9.30; Ru -1.52 3.22 -9.36; Ru -1.54 9.59 -2.94; Si 0.84 7.82 6.50; Al -2.96 -3.08 -9.29; C -2.64 -2.29 9.61; C 3.34 -0.57 9.67; Al 2.95 -3.08 -9.34; Si 1.10 -9.46 3.96; Si 1.33 -4.85 9.01; Al -0.04 7.47 -7.16; C -1.20 3.59 9.64; Ru 4.48 -1.00 -9.29; Ru -4.50 -1.00 -9.29; Ru -1.51 -7.29 -7.23; Ru 1.47 -7.29 -7.24; Si 5.05 -1.02 9.01; Si -3.87 -3.56 9.01; Si 3.57 3.99 9.04; Si -1.65 5.28 8.98; C 0.61 -7.79 7.10; Si -5.39 1.45 8.98; C 2.56 -3.55 9.67; C -0.39 -4.41 9.69; Si 2.34 -8.21 6.46; Al -0.03 5.35 -9.30; C 4.10 2.30 9.65; C 1.82 4.39 9.64; C -4.85 -0.22 9.60; Si -1.65 -5.68 9.02; Ru -1.50 -5.19 -9.34; Ru 1.45 -9.42 -5.05; Ru 1.49 -5.19 -9.36; C -4.13 2.66 9.63; Ru 4.44 3.29 -9.31; Si 4.33 -4.06 9.06; Ru -4.51 3.27 -9.33; C -0.89 8.23 7.13; Si 5.83 1.90 9.06; Si -6.08 -1.48 9.01; Si 1.36 6.10 9.03; C -1.40 9.94 4.60; Al 5.92 1.15 -9.33; Al 2.93 5.39 -9.29; Al -2.98 5.34 -9.31; Al 0.07 -0.98 -11.38; Ru -1.47 1.03 -11.28; C -3.37 -5.27 9.56; Al -6.06 -3.08 -9.21; Ru 1.48 1.22 -11.34; C 6.34 0.19 9.62; C -5.59 -3.16 9.59; C -0.39 6.49 9.69; Al 3.07 -0.90 -11.31; C -3.42 5.71 9.70; C 1.85 -6.51 9.64; Ru 1.00 -3.20 11.31; Al -0.03 3.24 -11.37; Al 0.00 -7.28 -9.36; Al -3.09 -1.07 -11.43; Si 0.60 -7.77 9.00; Ru -1.52 -3.00 -11.42; Si -1.39 9.93 6.51; Ru -1.52 7.45 -9.28; Ru 1.46 7.50 -9.30; Ru -1.55 9.56 -7.17; C -1.14 -7.38 9.58; Al 2.95 3.29 -11.36; Al -3.06 3.26 -11.35; Al 2.98 -7.30 -9.36; Si -0.87 8.23 9.04; Ru -4.36 1.11 -11.47; Ru 4.40 1.17 -11.46; Al 0.03 -5.16 -11.33; Ru 3.89 -3.25 11.43; Ru -4.66 -3.07 -11.29; Ru -2.04 5.12 11.42; Ru 1.53 5.38 -11.40; Al 6.00 -0.97 -11.27; Al -6.02 -0.96 -11.27; Al -2.99 -5.13 -11.35; Al 2.95 -5.28 -11.37; Al 5.91 3.22 -11.31; Ru 1.45 -9.40 -9.27; Al -0.04 7.43 -11.29; C 1.14 -9.45 9.74; Ru -1.45 -7.26 -11.48; Ru 0.99 -7.57 11.44; Ru -1.54 9.55 -11.42"}, "run_times": ["relaxations with the learned potential PET-MAD, which propose the guest's sites, 3 runs (128 to 316 atoms): 101 to 761 s each on 16 vCPUs (AMD EPYC, Intel Xeon).", "r²SCAN relaxation, 2 runs (128 to 129 atoms): 128 to 190 s each on 8 vCPUs (AMD EPYC).", "r²SCAN single point, with a search for lower electronic states, in the DFT code, 16 runs (128 to 317 atoms): 37 to 364 s each on one H200.", "PBEsol stresses of the perfect crystal, for its lattice, in the DFT code (2 atoms): 5 s on 16 vCPUs (AMD EPYC).", "PBEsol single point, with a search for lower electronic states, in the DFT code (129 atoms): 23 s on one H100.", "PBEsol single point, with a search for lower electronic states, in the DFT code, 7 runs (128 to 317 atoms): 22 to 67 s each on one H200.", "RPBE stresses of the perfect crystal, for its lattice, in the DFT code (2 atoms): 5 s on 16 vCPUs (AMD EPYC).", "RPBE single point, with a search for lower electronic states, in the DFT code, 7 runs (129 to 317 atoms): 22 to 60 s each on one H200.", "RPBE single point, with a search for lower electronic states, in the DFT code (128 atoms): 24 s on one H100.", "r²SCAN relaxation, 8 runs (316 to 317 atoms): 232 to 641 s each on 16 vCPUs (AMD EPYC, Intel Xeon).", "r²SCAN single point, with a search for lower electronic states, in the DFT code (316 atoms): 1,524 s on 32 vCPUs (Intel Xeon).", "r²SCAN relaxation, 9 runs (316 to 317 atoms): 50 to 105 s each on one H200."]}